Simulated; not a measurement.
{"formula": "UFeAs2", "space_group": "P4/nmm", "property": "relaxed structure and formation energy", "method": {"name": "r²SCAN", "program": "dft", "known_error": "On compounds of Pa to Cm in our tests, with or without rVV10, it missed over 50 measured formation enthalpies by 0.07 to 0.08 eV per atom and 147 volumes by 2.2% on average."}, "notes": ["The values with spin–orbit coupling rest on a further run, with no atom moved and the spins started along c. All the others leave it out. With Pa to Cm we haven't tested the coupling's effect on the formation energy against measurement, and it can differ much between functionals and between programs.", "The hull is built from a list of measured and predicted phases of these elements, in the same method. Most of those were relaxed by a learned potential and then loosely by DFT, which in a few left the potential's cell as it was.", "In our tests the cohesive energies of 22 transition metals missed by 0.4 eV per atom on average, and a compound carries its elements' errors in proportion.", "In our tests the cohesive energies of Th to Cm missed by up to 1 eV per atom.", "The states at the Fermi level are averaged over about 0.1 eV.", "A label such as As1 counts that element's sites, in the structure's order.", "Our list of phases has no other structure of this formula, so none was compared.", "r²SCAN puts the magnetic metals Cr, Fe and Co too low in energy beside many of their compounds, so one that has been made can seem unstable, most of all where that element is among its competing phases. In our tests, the formation energies of CoSb, Co₂P, Zr₂Co, HfCo₂, FeGe, FeSi and Cr₃Si lay about 0.1 to 0.2 eV per atom above measured ones, but those of Pt's alloys with Cr or Fe (CrPt₃, FePt, FePt₃ and Fe₃Pt) lay about as far below.", "A partly filled 5f shell has several states in r²SCAN, and a calculation can end in one that is up to 0.1 eV per atom above the lowest, with another gap and another ranking of the magnetic orders. In our tests, r²SCAN's volumes for metals with moments on uranium ran from 4% too small to 7% too large.", "The moments on uranium are the spins alone, without the orbital moment, which opposes the spin and is usually as large or larger. The real moments on uranium, and their order, may be quite different, and in many such metals they vanish.", "Uranium has no stable isotope, so this crystal is radioactive.", "In square sheets of Fe in tetrahedra, r²SCAN gives moments that are too large, and often a gap. Real crystals with such sheets are mostly metals, with smaller moments or, as in FeSe and LiFeAs, no magnetic order.", "r²SCAN can give a metal moments that are too large, or that the real one lacks, and can choose the wrong order."], "caution": "Some of these results are doubtful; see the notes after them.", "values": {"formation_energy_eV_per_atom": -0.694, "energy_above_hull_meV_per_atom": 0, "cohesive_energy_eV_per_atom": 4.66, "band_gap_eV": 0.0, "states_at_fermi_level_per_eV_per_atom": 0.23, "unenhanced_sommerfeld_coefficient_mJ_per_K2_per_mol_of_atoms": 0.53, "density_g_per_cm3": 9.78, "volume_Å3_per_atom": 18.83, "magnetic_order": "antiferromagnetic", "kind_of_order_is_decided_in_this_method": true, "net_moment_μB_per_formula_unit": 0.0, "formation_energy_with_spin_orbit_eV_per_atom": -0.699, "band_gap_with_spin_orbit_eV": 0.0, "states_at_fermi_level_with_spin_orbit_per_eV_per_atom": 0.21, "dimensions_of_bonding": 3, "is_polar": false, "nearest_neighbours_Å": {"Fe–As": 2.52, "As–As": 2.8, "U–As": 2.97}, "neighbours": {"U": "8 As (4 at 2.97 and 4 at 3.01 Å) and 4 Fe at 3.21 Å", "Fe": "4 As at 2.52 Å, 4 Fe at 2.80 Å and 4 U at 3.21 Å [FeAs₄ tetrahedron, angles 104 to 112°]", "As1": "4 As at 2.80 Å and 4 U at 3.01 Å", "As2": "4 Fe at 2.52 Å and 4 U at 2.97 Å"}, "shortest_distances_of_other_pairs_Å": {"U–U": 3.97}, "lowest_mixture_of_other_formulas": [{"formula": "UAs2", "space_group": "P4/nmm", "share_of_atoms": 0.67, "formation_energy_eV_per_atom": -0.887, "structure_is_from": "the Materials Project"}, {"formula": "Fe14As", "space_group": "P-1", "share_of_atoms": 0.268, "formation_energy_eV_per_atom": -0.029, "structure_is_from": "our own calculations"}, {"formula": "U3As4", "space_group": "I-43d", "share_of_atoms": 0.062, "formation_energy_eV_per_atom": -1.077, "structure_is_from": "the Materials Project"}], "energy_above_that_mixture_meV_per_atom": -25}, "structure": {"origin_choice": 2, "cell": {"a": 3.966, "c": 9.575}, "sites": [["U", "2c", 0.25, 0.25, 0.2634], ["Fe", "2a", 0.75, 0.25, 0], ["As", "2b", 0.75, 0.25, 0.5], ["As", "2c", 0.25, 0.25, 0.8374]], "relaxed_in": "r²SCAN", "before_relaxation": {"source": "a calculated one from the Materials Project", "space_group": "P4/nmm", "origin_choice": 2, "cell": {"a": 3.965, "c": 9.556}, "sites": [["U", "2c", 0.25, 0.25, 0.2629], ["Fe", "2a", 0.75, 0.25, 0], ["As", "2b", 0.75, 0.25, 0.5], ["As", "2c", 0.25, 0.25, 0.8371]]}}, "notes_on_the_results": {"notes": ["DFT reaches this structure both by itself and after a learned potential has taken the relaxation's first steps. No distortion of lower symmetry was looked for, except any that an order of spins or orbitals brings, so the crystal may be unstable against one.", "Through its 8 As, U shares faces with 4 U, edges with 4 U and 4 Fe, and corners with 4 U and 8 Fe. Through its 4 As, Fe shares edges with 4 U and 4 Fe, and corners with 8 U and 4 Fe (Fe–As–Fe 104°).", "The formation energy is relative to α-U, ferromagnetic bcc Fe and black As (not its usual form).", "It has no gap, as the valence and conduction bands overlap, by at least 0.60 eV. DFT can miss strong correlation in the 5f bands of uranium, so the real states at the Fermi level may be quite different.", "With spin–orbit coupling it has no gap, as the valence and conduction bands overlap by at least 0.51 eV. Without it there is none, as they overlap by at least 0.60 eV. The two overlaps come from different k-points, so a change in them needn't all be the coupling's."]}, "run_times": {"relaxation_and_ground_state": ["r²SCAN single point, 33 runs: from 19 s (8 atoms, 294 k-points, light settings) to 1.9 min (8 atoms, 294 k-points, spin-polarised, light settings) on 4 vCPUs (AMD EPYC), summing to 28 min.", "r²SCAN single point, 15 runs (spin-polarised): from 26 s (16 atoms, 144 k-points, light settings) to 3.9 min (32 atoms, 72 k-points, light settings) on 16 vCPUs (AMD EPYC), summing to 13 min.", "r²SCAN relaxation, 14 runs (spin-polarised): from 21 s (8 atoms, 256 k-points, 2 steps) to 6.5 min (16 atoms, 128 k-points, 11 steps) on 16 vCPUs (AMD EPYC), summing to 27 min.", "r²SCAN relaxation, 6 runs (8 atoms): from 29 s (100 k-points, spin-polarised, 2 steps) to 2.4 min (256 k-points, 10 steps) on 4 vCPUs (AMD EPYC), summing to 7.7 min.", "r²SCAN single point with band energies, 4 runs (16 atoms, 324 k-points, spin-polarised): from 29 s (bands at 7 k-points) to 1.8 min (bands at 258 k-points) on 16 vCPUs (AMD EPYC), summing to 3.7 min.", "r²SCAN single point with density of states (16 atoms, 98 k-points, 784-point k-mesh for the density of states, spin-polarised): 31 s on 16 vCPUs (AMD EPYC).", "r²SCAN+SOC single point with density of states (16 atoms, 98 k-points, 784-point k-mesh for the density of states): 8.1 min on 16 vCPUs (AMD EPYC).", "r²SCAN+SOC single point with band energies (16 atoms, 98 k-points, bands at 13 k-points): 5.5 min on 16 vCPUs (AMD EPYC).", "Together these used 18 vCPU-hours."]}}